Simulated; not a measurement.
{"formula": "MnPO4·H2O", "space_group": "C2/c", "property": "band gap", "method": {"name": "HSE06, without phonons or spin–orbit coupling", "program": "dft", "known_error": "In our tests on 44 magnetic insulators of 3d metals, HSE06 missed the measured gap, mostly an edge of absorption, by 0.7 eV on average, and was usually too wide."}, "notes": ["Whether the gap is direct is judged in the zone of the magnetic cell, which is twice as large as the crystal's primitive cell and folds its bands.", "Excitations within a partly filled d shell can absorb light far below this gap.", "The remaining notes are on the crystal's structure and ground state.", "r²SCAN+U can choose the wrong magnetic order, or give one to a crystal that really has none."], "structure": {"cell": {"a": 6.864, "b": 7.574, "c": 7.396, "beta": 112.02}, "sites": [["Mn", "4c", 0.25, 0.25, 0], ["H", "8f", 0.088, 0.0238, 0.7033], ["P", "4e", 0, 0.4226, 0.25], ["O", "4e", 0, 0.8999, 0.25], ["O", "8f", 0.0368, 0.306, 0.0969], ["O", "8f", 0.1971, 0.461, 0.8452]], "relaxed_in": "r²SCAN+U (U = 1.7 eV on Mn)", "starting_structure": "a measured one from the Crystallography Open Database"}, "values": {"band_gap_eV": 3.83, "gap_type": "indirect, but nearly direct", "least_direct_gap_eV": 3.84, "sizes_of_the_largest_moments_within_atomic_spheres_μB": {"Mn": 3.33}}, "ground_state": {"method": "r²SCAN+U", "program": "dft", "energy_above_hull_meV_per_atom": 0, "band_gap_eV": 2.18, "magnetic_order": "antiferromagnetic"}, "run_times": {"this_property": ["HSE06 single point with band energies (36 atoms, 3×3×3 k-mesh, bands at 8 k-points, spin-polarised): 69 s on 16 vCPUs (AMD EPYC)."]}}